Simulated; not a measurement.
{"series": "Wet etching of Si(OH)F₂–SiH₃, with 3 further water molecules", "what_changes": "the etchant", "about": "These values are gathered from the members' own records, and the series may have further members that aren't given here. A pair of members is compared in the methods that have both. The methods disagree on it if two put it in opposite orders, each by more than any stated margin, and it's otherwise too close to tell if one is within that margin. Signs are counted likewise. A percentage is null where the mean size is within the margin. Agreement between methods doesn't show that they're right.", "quantities": [{"quantity": "the free-energy barrier at 25 °C, in kJ/mol, as the largest rise from the separate reactants, their complex or an intermediate", "methods_and_checks": ["Each cluster is a free molecule, whose name gives the bond that breaks after a dash, or as atoms 1 and 2 of its SMILES, and one step's rate isn't a film's etch rate. The functionals' values are def2-TZVPD single points by PySCF 2.15.1, in SMD water unless another continuum is named, on B3LYP-D4's structures, which a learned potential proposed, and with B3LYP-D4's vibrations. Any CCSD(T) is Psi4 1.11's DLPNO, with MP2's correction to the basis limit and ωB97M-V's solvation. The separate reactants are the cluster alone, and the etchant with its waters, each at 1 mol/L but for water, which is pure. Every method's barrier is along the path whose top is the lowest found by ωB97M-V, though it may start from a minimum beside that path, and every method's highest free energy is on that same path, which needn't be the lowest by the other methods. These calculations missed their check against measurements. ωB97M-V's barriers are 13 kJ/mol (17%) off on average for molecules in water, and order 49 of 53 clearly different pairs rightly, but its differences are about as far off as the measured ones are large. Against films' etch rates it's 27 kJ/mol (30%) off for Si, Ge and their compounds, and 44 (54%) too low for metals' oxides. It orders only 24 of 35 clear pairs of films rightly, and wrongly makes nitride faster than silica in dilute HF, and Ge slower than Si in H₂O₂.", {"for": ["OH⁻"], "about": "Water's own path also runs in such a bath, so a barrier above water's doesn't mean that this etchant slows the step."}, {"for": ["H₂O₂, as an oxidant", "HO₂⁻, as an oxidant", "peracetic acid, as an oxidant"], "about": "In our oxidations by peroxides, ωB97M-V is on average 14 kJ/mol (about 12% of the barrier) above CCSD(T) at 100 highest saddles whose O–O is over 1.7 Å, by up to 49, but on average level with it at 292 shorter ones. So a barrier with a long O–O is probably too high, and its choice between two mechanisms with unlike O–O lengths is unreliable."}, {"for": ["H₂O₂, as an oxidant", "HO₂⁻, as an oxidant", "peracetic acid, as an oxidant"], "about": "The products' complex is the lowest oxidised form that was found, which may lie further steps beyond the last saddle."}], "members": [{"member": "water", "note": "Associative.", "ωB97M-V": 93.3, "PBE0-D3(BJ)": 90.3, "r²SCAN-D4": 84.3, "LC-ωPBE-D3(BJ)": 109.0, "CCSD(T)": 107.8, "ωB97M-V in C-PCM": 104.7}, {"member": "OH⁻", "note": "Associative.", "ωB97M-V": 50.5, "PBE0-D3(BJ)": 50.1, "r²SCAN-D4": 49.7, "LC-ωPBE-D3(BJ)": 65.4, "CCSD(T)": 60.1, "ωB97M-V in C-PCM": 45.7}, {"member": "HF", "note": "Associative.", "ωB97M-V": 96.4, "PBE0-D3(BJ)": 97.8, "r²SCAN-D4": 87.9, "LC-ωPBE-D3(BJ)": 115.3, "CCSD(T)": 106.3, "ωB97M-V in C-PCM": 111.0}, {"member": "F⁻", "note": "Associative.", "ωB97M-V": 71.7, "PBE0-D3(BJ)": 71.0, "r²SCAN-D4": 67.6, "LC-ωPBE-D3(BJ)": 91.0, "CCSD(T)": 75.2, "ωB97M-V in C-PCM": 66.5}, {"member": "HF₂⁻", "note": "Associative.", "ωB97M-V": 62.1, "PBE0-D3(BJ)": 67.9, "r²SCAN-D4": 56.9, "LC-ωPBE-D3(BJ)": 87.0, "CCSD(T)": 70.8, "ωB97M-V in C-PCM": 60.2}, {"member": "H₂O₂, as an oxidant", "note": "Oxidation in several steps.", "ωB97M-V": 75.8, "PBE0-D3(BJ)": 61.6, "r²SCAN-D4": 30.3, "LC-ωPBE-D3(BJ)": 93.5, "CCSD(T)": 78.7, "ωB97M-V in C-PCM": 83.2}, {"member": "HO₂⁻, as an oxidant", "note": "Oxidation in several steps.", "ωB97M-V": 34.9, "PBE0-D3(BJ)": 33.9, "r²SCAN-D4": 27.1, "LC-ωPBE-D3(BJ)": 45.0, "CCSD(T)": 41.8, "ωB97M-V in C-PCM": 34.3}, {"member": "peracetic acid, as an oxidant", "note": "Oxidation in several steps.", "ωB97M-V": 54.9, "PBE0-D3(BJ)": 44.0, "r²SCAN-D4": 33.8, "LC-ωPBE-D3(BJ)": 72.6, "ωB97M-V in C-PCM": 68.0}], "agreement": {"margin": 4.0, "all methods": {"on_each_member's_sign": {"agree": 8, "disagree": 0}, "on_each_pair's_order": {"agree": 18, "disagree": 5, "too_close_to_tell": 5}}, "PBE0-D3(BJ) against ωB97M-V": {"on_each_member's_sign": {"agree": 8, "disagree": 0}, "on_each_pair's_order": {"agree": 23, "disagree": 3, "too_close_to_tell": 2}, "mean_difference": -2.88, "mean_absolute_difference_as_percent_of_the_mean_size": 6.9, "mean_absolute_difference_in_changes_between_members_as_percent_of_their_mean_size": 29.2}, "r²SCAN-D4 against ωB97M-V": {"on_each_member's_sign": {"agree": 8, "disagree": 0}, "on_each_pair's_order": {"agree": 21, "disagree": 4, "too_close_to_tell": 3}, "mean_difference": -12.8, "mean_absolute_difference_as_percent_of_the_mean_size": 18.9, "mean_absolute_difference_in_changes_between_members_as_percent_of_their_mean_size": 57.2}, "LC-ωPBE-D3(BJ) against ωB97M-V": {"on_each_member's_sign": {"agree": 8, "disagree": 0}, "on_each_pair's_order": {"agree": 25, "disagree": 0, "too_close_to_tell": 3}, "mean_difference": 17.4, "mean_absolute_difference_as_percent_of_the_mean_size": 25.8, "mean_absolute_difference_in_changes_between_members_as_percent_of_their_mean_size": 18.9}, "ωB97M-V in C-PCM against ωB97M-V": {"on_each_member's_sign": {"agree": 8, "disagree": 0}, "on_each_pair's_order": {"agree": 25, "disagree": 1, "too_close_to_tell": 2}, "mean_difference": 4.25, "mean_absolute_difference_as_percent_of_the_mean_size": 10.9, "mean_absolute_difference_in_changes_between_members_as_percent_of_their_mean_size": 38.5}, "CCSD(T) against ωB97M-V": {"on_each_member's_sign": {"agree": 7, "disagree": 0}, "on_each_pair's_order": {"agree": 19, "disagree": 0, "too_close_to_tell": 2}, "mean_difference": 8.0, "mean_absolute_difference_as_percent_of_the_mean_size": 11.6, "mean_absolute_difference_in_changes_between_members_as_percent_of_their_mean_size": 17.7}}}, {"quantity": "the path's highest free energy above the separate reactants at 25 °C, in kJ/mol", "methods_and_checks": ["Each cluster is a free molecule, whose name gives the bond that breaks after a dash, or as atoms 1 and 2 of its SMILES, and one step's rate isn't a film's etch rate. The functionals' values are def2-TZVPD single points by PySCF 2.15.1, in SMD water unless another continuum is named, on B3LYP-D4's structures, which a learned potential proposed, and with B3LYP-D4's vibrations. Any CCSD(T) is Psi4 1.11's DLPNO, with MP2's correction to the basis limit and ωB97M-V's solvation. The separate reactants are the cluster alone, and the etchant with its waters, each at 1 mol/L but for water, which is pure. Every method's barrier is along the path whose top is the lowest found by ωB97M-V, though it may start from a minimum beside that path, and every method's highest free energy is on that same path, which needn't be the lowest by the other methods. These calculations missed their check against measurements. ωB97M-V's barriers are 13 kJ/mol (17%) off on average for molecules in water, and order 49 of 53 clearly different pairs rightly, but its differences are about as far off as the measured ones are large. Against films' etch rates it's 27 kJ/mol (30%) off for Si, Ge and their compounds, and 44 (54%) too low for metals' oxides. It orders only 24 of 35 clear pairs of films rightly, and wrongly makes nitride faster than silica in dilute HF, and Ge slower than Si in H₂O₂.", {"for": ["OH⁻"], "about": "Water's own path also runs in such a bath, so a barrier above water's doesn't mean that this etchant slows the step."}, {"for": ["H₂O₂, as an oxidant", "HO₂⁻, as an oxidant", "peracetic acid, as an oxidant"], "about": "In our oxidations by peroxides, ωB97M-V is on average 14 kJ/mol (about 12% of the barrier) above CCSD(T) at 100 highest saddles whose O–O is over 1.7 Å, by up to 49, but on average level with it at 292 shorter ones. So a barrier with a long O–O is probably too high, and its choice between two mechanisms with unlike O–O lengths is unreliable."}, {"for": ["H₂O₂, as an oxidant", "HO₂⁻, as an oxidant", "peracetic acid, as an oxidant"], "about": "The products' complex is the lowest oxidised form that was found, which may lie further steps beyond the last saddle."}], "members": [{"member": "water", "ωB97M-V": 93.3, "PBE0-D3(BJ)": 90.3, "r²SCAN-D4": 84.3, "LC-ωPBE-D3(BJ)": 109.0, "CCSD(T)": 107.8, "ωB97M-V in C-PCM": 104.7}, {"member": "OH⁻", "ωB97M-V": 18.6, "PBE0-D3(BJ)": 19.2, "r²SCAN-D4": 11.3, "LC-ωPBE-D3(BJ)": 24.0, "CCSD(T)": 25.8, "ωB97M-V in C-PCM": 9.0}, {"member": "HF", "ωB97M-V": 96.4, "PBE0-D3(BJ)": 97.8, "r²SCAN-D4": 87.9, "LC-ωPBE-D3(BJ)": 115.3, "CCSD(T)": 106.3, "ωB97M-V in C-PCM": 111.0}, {"member": "F⁻", "ωB97M-V": 61.2, "PBE0-D3(BJ)": 65.7, "r²SCAN-D4": 55.6, "LC-ωPBE-D3(BJ)": 87.3, "CCSD(T)": 69.9, "ωB97M-V in C-PCM": 52.4}, {"member": "HF₂⁻", "ωB97M-V": 59.2, "PBE0-D3(BJ)": 67.9, "r²SCAN-D4": 50.0, "LC-ωPBE-D3(BJ)": 87.0, "CCSD(T)": 70.8, "ωB97M-V in C-PCM": 57.1}, {"member": "H₂O₂, as an oxidant", "ωB97M-V": 75.8, "PBE0-D3(BJ)": 61.6, "r²SCAN-D4": 30.3, "LC-ωPBE-D3(BJ)": 93.5, "CCSD(T)": 78.7, "ωB97M-V in C-PCM": 83.2}, {"member": "HO₂⁻, as an oxidant", "ωB97M-V": 20.2, "PBE0-D3(BJ)": 15.5, "r²SCAN-D4": 6.7, "LC-ωPBE-D3(BJ)": 27.9, "CCSD(T)": 26.7, "ωB97M-V in C-PCM": 11.5}, {"member": "peracetic acid, as an oxidant", "ωB97M-V": 54.9, "PBE0-D3(BJ)": 44.0, "r²SCAN-D4": 33.8, "LC-ωPBE-D3(BJ)": 72.6, "ωB97M-V in C-PCM": 68.0}], "agreement": {"margin": 4.0, "all methods": {"on_each_member's_sign": {"agree": 8, "disagree": 0}, "on_each_pair's_order": {"agree": 20, "disagree": 5, "too_close_to_tell": 3}}, "PBE0-D3(BJ) against ωB97M-V": {"on_each_member's_sign": {"agree": 8, "disagree": 0}, "on_each_pair's_order": {"agree": 23, "disagree": 2, "too_close_to_tell": 3}, "mean_difference": -2.2, "mean_absolute_difference_as_percent_of_the_mean_size": 10.0, "mean_absolute_difference_in_changes_between_members_as_percent_of_their_mean_size": 26.6}, "r²SCAN-D4 against ωB97M-V": {"on_each_member's_sign": {"agree": 8, "disagree": 0}, "on_each_pair's_order": {"agree": 22, "disagree": 2, "too_close_to_tell": 4}, "mean_difference": -15.0, "mean_absolute_difference_as_percent_of_the_mean_size": 25.0, "mean_absolute_difference_in_changes_between_members_as_percent_of_their_mean_size": 37.3}, "LC-ωPBE-D3(BJ) against ωB97M-V": {"on_each_member's_sign": {"agree": 8, "disagree": 0}, "on_each_pair's_order": {"agree": 25, "disagree": 0, "too_close_to_tell": 3}, "mean_difference": 17.1, "mean_absolute_difference_as_percent_of_the_mean_size": 28.6, "mean_absolute_difference_in_changes_between_members_as_percent_of_their_mean_size": 26.5}, "ωB97M-V in C-PCM against ωB97M-V": {"on_each_member's_sign": {"agree": 8, "disagree": 0}, "on_each_pair's_order": {"agree": 23, "disagree": 2, "too_close_to_tell": 3}, "mean_difference": 2.16, "mean_absolute_difference_as_percent_of_the_mean_size": 15.8, "mean_absolute_difference_in_changes_between_members_as_percent_of_their_mean_size": 35.8}, "CCSD(T) against ωB97M-V": {"on_each_member's_sign": {"agree": 7, "disagree": 0}, "on_each_pair's_order": {"agree": 18, "disagree": 0, "too_close_to_tell": 3}, "mean_difference": 8.76, "mean_absolute_difference_as_percent_of_the_mean_size": 14.4, "mean_absolute_difference_in_changes_between_members_as_percent_of_their_mean_size": 12.0}}}, {"quantity": "the free energy of the whole reaction with the neutral reagent, between separate molecules with no explicit water at 25 °C, in kJ/mol", "methods_and_checks": ["Each cluster is a free molecule, whose name gives the bond that breaks after a dash, or as atoms 1 and 2 of its SMILES, and one step's rate isn't a film's etch rate. The functionals' values are def2-TZVPD single points by PySCF 2.15.1, in SMD water unless another continuum is named, on B3LYP-D4's structures, which a learned potential proposed, and with B3LYP-D4's vibrations. Any CCSD(T) is Psi4 1.11's DLPNO, with MP2's correction to the basis limit and ωB97M-V's solvation. The separate reactants are the cluster alone, and the etchant with its waters, each at 1 mol/L but for water, which is pure.", "Against eight measured equilibria, ωB97M-V's net reactions are 28 kJ/mol (109%) too favourable for the four in which HF replaces a borate's OH, and 6 (47%) off on average for the rest.", {"for": ["HF"], "about": "Against the NBS tables (Wagman et al., J. Phys. Chem. Ref. Data 11, Suppl. 2, 1982), ωB97M-V in SMD hydrates a lone HF 14 kJ/mol (43%) too weakly, and a water 4 kJ/mol (16%) too strongly, which by itself makes the side with HF too high."}], "members": [{"member": "water", "ωB97M-V": -124.3, "PBE0-D3(BJ)": -106.5, "r²SCAN-D4": -122.1, "LC-ωPBE-D3(BJ)": -110.8, "CCSD(T)": -122.3, "ωB97M-V in C-PCM": -128.7}, {"member": "HF", "ωB97M-V": -144.2, "PBE0-D3(BJ)": -125.5, "r²SCAN-D4": -144.9, "LC-ωPBE-D3(BJ)": -128.7, "CCSD(T)": -144.6, "ωB97M-V in C-PCM": -145.9}, {"member": "H₂O₂, as an oxidant", "ωB97M-V": -538.1, "PBE0-D3(BJ)": -514.2, "r²SCAN-D4": -530.3, "LC-ωPBE-D3(BJ)": -526.9, "CCSD(T)": -551.2, "ωB97M-V in C-PCM": -540.7}, {"member": "peracetic acid, as an oxidant", "ωB97M-V": -541.5, "PBE0-D3(BJ)": -515.2, "r²SCAN-D4": -524.1, "LC-ωPBE-D3(BJ)": -531.3, "CCSD(T)": -551.8, "ωB97M-V in C-PCM": -542.1}], "agreement": {"margin": 4.0, "all methods": {"on_each_member's_sign": {"agree": 4, "disagree": 0}, "on_each_pair's_order": {"agree": 5, "disagree": 1}}, "PBE0-D3(BJ) against ωB97M-V": {"on_each_member's_sign": {"agree": 4, "disagree": 0}, "on_each_pair's_order": {"agree": 5, "disagree": 0, "too_close_to_tell": 1}, "mean_difference": 21.7, "mean_absolute_difference_as_percent_of_the_mean_size": 6.4, "mean_absolute_difference_in_changes_between_members_as_percent_of_their_mean_size": 1.9}, "r²SCAN-D4 against ωB97M-V": {"on_each_member's_sign": {"agree": 4, "disagree": 0}, "on_each_pair's_order": {"agree": 5, "disagree": 0, "too_close_to_tell": 1}, "mean_difference": 6.68, "mean_absolute_difference_as_percent_of_the_mean_size": 2.1, "mean_absolute_difference_in_changes_between_members_as_percent_of_their_mean_size": 3.6}, "LC-ωPBE-D3(BJ) against ωB97M-V": {"on_each_member's_sign": {"agree": 4, "disagree": 0}, "on_each_pair's_order": {"agree": 5, "disagree": 0, "too_close_to_tell": 1}, "mean_difference": 12.6, "mean_absolute_difference_as_percent_of_the_mean_size": 3.7, "mean_absolute_difference_in_changes_between_members_as_percent_of_their_mean_size": 1.1}, "CCSD(T) against ωB97M-V": {"on_each_member's_sign": {"agree": 4, "disagree": 0}, "on_each_pair's_order": {"agree": 5, "disagree": 0, "too_close_to_tell": 1}, "mean_difference": -5.45, "mean_absolute_difference_as_percent_of_the_mean_size": 1.9, "mean_absolute_difference_in_changes_between_members_as_percent_of_their_mean_size": 3.4}, "ωB97M-V in C-PCM against ωB97M-V": {"on_each_member's_sign": {"agree": 4, "disagree": 0}, "on_each_pair's_order": {"agree": 5, "disagree": 0, "too_close_to_tell": 1}, "mean_difference": -2.33, "mean_absolute_difference_as_percent_of_the_mean_size": 0.7, "mean_absolute_difference_in_changes_between_members_as_percent_of_their_mean_size": 0.7}}}]}